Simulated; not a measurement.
{"fragment": "AlH(CH3)2Cl", "formula": "AlC2H7Cl", "face": "η₂-CuAl(001)", "about": "Part of a network of reactions for the thermal atomic layer deposition of CuAl on itself. The slab was cut from the crystal at rev-vdW-DF2's lattice (a = 12.064, b = 4.085, c = 6.914 Å), and is 11.3 Å thick, with its lowest 70% of atoms held and Al and Cu outermost. That cell is monoclinic, with β = 124.9°. In rev-vdW-DF2 it had the lowest surface energy of 43 endings of 6 low-index faces that aren't polar, each in its smallest cell, at chemical potentials midway between those of the film's equilibria with its two neighbouring solids. In rev-vdW-DF2's tests of this slab with Cl, CO and an adatom, a finer k-mesh than the energies' moved an energy of adsorption by up to 0.02 eV (1.6%), a wider cell (where the site was the same) by 0.01 eV (1.1%), and more held layers by 0.05 eV (3.6%), where the percentages are of those energies' mean size. The film is taken to be this form of the crystal, though it may grow in another, or be amorphous.", "method": "Plane-wave PAW DFT. rev-vdW-DF2 made the structures and vibrations, from starts that learned potentials proposed, and r²SCAN+rVV10, optB88-vdW and RPBE are single points on those structures. optB88-vdW is close kin to rev-vdW-DF2, so their agreement shows little, and RPBE has no dispersion, so it binds large fragments too weakly. A star marks what is adsorbed. Each fragment is alone in its cell on a clean face, where a film that grows is crowded and rough. Energies are electronic, with no zero-point energy unless they say so. The slab is Al60Cu55, with its lowest 80 atoms held, in a cell of 1.23 nm² by 30 Å, with a dipole correction. Its k-mesh is 2×2 shifted for structures and 3×3 shifted for energies, which are extrapolated from a Gaussian smearing of 0.2 eV. Each energy had a search for lower electronic states. rev-vdW-DF2's also tested for a magnet, and the other methods have spin only where it found one. Free molecules and solids were relaxed in rev-vdW-DF2 too, in cells and meshes of their own, and each method has one cutoff for them and the slab. Atoms count as bonded within 1.22 times the sum of their covalent radii plus 0.1 Å, and hollows of different stacking aren't told apart. Wavenumbers are with the slab held still, so by the reduced mass the stretch of a bond to one of its atoms is too low, by up to about half where that atom is much the lighter.", "search": "The learned potential PET-MAD relaxed 112 starts, which were made by docking it at random sites. It then tried 64 changes to the lowest. Another learned potential relaxed 144 more starts. DFT relaxed 5 of the proposed structures.", "known_errors": ["Against 9 binding energies of H, O and small molecules on Ru, Rh and Ir, derived from measurements, the mean absolute error was 0.33 eV (29% of the mean size) in rev-vdW-DF2, 0.49 (43%) in r²SCAN+rVV10, 0.33 (29%) in optB88-vdW and 0.29 (25%) in RPBE. In rev-vdW-DF2, all of them were too strong. RPBE's error is mostly that of NH₃ and two alkanes, which it binds too weakly or not at all. In rev-vdW-DF2, 7 differences between them of over 0.2 eV (0.61 on average) were 25% off, and 100% had the right sign. So rev-vdW-DF2 missed our pass mark (0.2 eV and 25%, with differences under 50% off and 85% right in sign). Trends between faces are barely tested. No measured case had a halogen, a precursor or a large ligand, or was on Mo or a compound.", "In all 26 whole reactions that were checked against tabulated enthalpies (of metal halides, carbonyls and RuO₄), all four methods put the way from the gaseous precursor to the film too far uphill, by a mean 1.6 to 1.9 eV a molecule (47% to 57% of the mean size). Their spread doesn't show this error, and how it's shared among the steps is unknown.", "A random 75 early fragments were searched again, about three times as hard and from another seed. In rev-vdW-DF2 that found a state over 0.1 eV lower (3% of a mean formation energy) in 6 of them, by at most 0.8 eV. The larger ones among them had had about 50 to 65 starts on PET-MAD, where later ones have 112."], "first_starts_that_became_something_else_on_PET-MAD": {"AlH(CH3)2* + Cl*": 11, "AlH(CH3)Cl* + CH3*": 9, "Al(CH3)2Cl* + H*": 3}, "formation_energy_eV": {"reaction": "Al(solid) + 2 CH4(g) + HCl(g) → AlH(CH3)2Cl* + H2(g)", "rev-vdW-DF2": -1.71, "r²SCAN+rVV10": -1.76, "optB88-vdW": -2.09, "RPBE": -0.8, "range": "1.29 eV, 81% of their mean size (0.38 eV without RPBE)", "signs": "agree"}, "in_rev-vdW-DF2": {"bonded": "Cl to 1 Al; H to 1 Al", "bonds_to_the_slab_Å": {"Cl10–Al(s)": [2.36], "H11–Al(s)": [1.7]}, "own_bonds_Å": {"Al1–C2": 1.96, "Al1–C6": 1.96, "Al1–Cl10": 2.33, "Al1–H11": 1.7}, "bader_charge_e": -0.91, "bader_charges_e": {"Al1": 2.27, "C2": -0.71, "C6": -0.72, "Cl10": -0.88}, "work_function_eV": {"clean": 4.09, "with_it": 4.25}, "largest_move_of_a_slab_atom_Å": 0.29, "poses_and_their_eV_above_it_on_the_structures_mesh": [["Cl to 1 Al; H to 1 Al", 0.0], ["Al to 3 Al and 2 Cu; C to 1 Al; Cl to 1 Al; H to 1 Al", 0.12]], "structure_Å": "Al1 0.00 0.00 3.16; C2 0.56 -1.68 4.00; H3 0.05 -1.84 4.96; H4 0.34 -2.54 3.36; H5 1.64 -1.68 4.20; C6 0.09 1.81 3.89; H7 1.13 2.09 4.14; H8 -0.28 2.56 3.16; H9 -0.51 1.91 4.80; Cl10 -2.19 -0.29 2.42; H11 0.75 -0.02 1.63; Al(s) -2.33 -1.01 0.17; Al(s) 0.99 0.58 0.06"}, "run_times": ["a search for a fragment's poses with the learned potential PET-MAD (126 atoms): 1,104 s on 16 vCPUs (Intel Xeon).", "relaxations with a learned potential, and not DFT (126 atoms): 33 s on one shared H100.", "rev-vdW-DF2 relaxation of a slab, 6 runs (115 to 126 atoms): 109 to 461 s each on 16 vCPUs (AMD EPYC, Intel Xeon).", "rev-vdW-DF2 single point on a slab, with a search for lower electronic states, 3 runs (115 to 126 atoms): 36 to 579 s each on 16 vCPUs (AMD EPYC, Intel Xeon).", "r²SCAN+rVV10 single point on a slab, with a search for lower electronic states, 2 runs (115 to 126 atoms): 228 to 328 s each on 16 vCPUs (AMD EPYC).", "optB88-vdW single point on a slab, with a search for lower electronic states, 2 runs (115 to 126 atoms): 96 to 135 s each on 16 vCPUs (AMD EPYC, Intel Xeon).", "RPBE single point on a slab, with a search for lower electronic states, 2 runs (115 to 126 atoms): 56 to 85 s each on 16 vCPUs (AMD EPYC).", "rev-vdW-DF2 force constants of an adsorbate by finite differences in the DFT code, 2 runs (126 atoms): 963 to 2,675 s each on 16 vCPUs (Intel Xeon)."]}